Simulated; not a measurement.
{"formula": "Fe3Ni7Pd2", "space_group": "C2/m", "property": "Bader charges", "method": {"name": "r²SCAN, with Bader's analysis of the density", "program": "our DFT code", "known_error": "In our tests on over 100 crystals, our DFT code's and VASP's mean charges of an element differed by 0.01 e in the median, and by about 0.3 e at most, in perchlorates, where our DFT code's match a calculation with all the electrons."}, "notes": ["Sites are numbered by element in the order of the structure's list, and are given only where an element's atoms differ by 0.05 e or more.", "A Bader charge is not an oxidation state: in a salt it's usually smaller, and in an alloy it also counts how the atoms share the space.", "Our own script averages the atoms' charges, and gives any maximum of the density on a bond between two like atoms of a non-metal or metalloid to those atoms.", "Electrons between the atoms, as in an electride, count as an atom's unless the density has a maximum there.", "The remaining notes are on the crystal's structure and ground state.", "r²SCAN puts the magnetic metals Cr, Fe and Co too low in energy beside many of their compounds, so one that has been made can seem unstable, most of all where that element is among its competing phases.", "r²SCAN can give a metal moments that are too large, or that the real one lacks, and can choose the wrong order."], "values": {"mean_charges_e": {"Fe": 0.5, "Ni": -0.08, "Pd": -0.49}, "charges_of_unlike_sites_e": {"Fe1": 0.54, "Fe2": 0.48, "Ni1": 0.11, "Ni2": -0.08, "Ni3": -0.08, "Ni4": -0.16}, "mean_basin_volumes_Å3": {"Fe": 10.5, "Ni": 11.4, "Pd": 14.8}}, "structure": {"cell": {"a": 13.105, "b": 2.579, "c": 8.33, "beta": 90.27}, "sites": [["Fe", "2a", 0, 0, 0], ["Fe", "4i", 0.2259, 0, 0.2484], ["Ni", "2c", 0, 0, 0.5], ["Ni", "4i", 0.1174, 0, 0.7485], ["Ni", "4i", 0.3314, 0, 0.4941], ["Ni", "4i", 0.3323, 0, 0.0058], ["Pd", "4i", 0.4453, 0, 0.7478]], "relaxed_in": "r²SCAN", "starting_structure": "a calculated one from the Alexandria database"}, "ground_state": {"method": "r²SCAN", "program": "our DFT code", "energy_above_hull_meV_per_atom": 119, "magnetic_order": "ferromagnetic"}, "run_times": {"this_property": ["Our DFT code, r²SCAN single point with Bader charges (12 atoms, 640 k-points, spin-polarised): 1.8 min on 16 vCPUs (Intel Xeon)."]}}